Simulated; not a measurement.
{"series": "Wet etching of GeHF₂–GeH₃, with 3 further water molecules", "what_changes": "the etchant", "about": "These values are gathered from the members' own records, and the series may have further members that aren't given here. A pair of members is compared in the methods that have both. The methods disagree on it if two put it in opposite orders, each by more than any stated margin, and it's otherwise too close to tell if one is within that margin. Signs are counted likewise. A percentage is null where the mean size is within the margin. Agreement between methods doesn't show that they're right.", "quantities": [{"quantity": "the free-energy barrier at 25 °C, in kJ/mol, as the largest rise from the separate reactants, their complex or an intermediate", "methods_and_checks": ["Each cluster is a free molecule, whose name gives the bond that breaks after a dash, or as atoms 1 and 2 of its SMILES, and one step's rate isn't a film's etch rate. The functionals' values are def2-TZVPD single points by PySCF 2.15.1, in SMD water unless another continuum is named, on B3LYP-D4's structures, which a learned potential proposed, and with B3LYP-D4's vibrations. Any CCSD(T) is Psi4 1.11's DLPNO, with MP2's correction to the basis limit and ωB97M-V's solvation. The separate reactants are the cluster alone, and the etchant with its waters, each at 1 mol/L but for water, which is pure. Every method's barrier is along the path whose top is the lowest found by ωB97M-V, though it may start from a minimum beside that path, and every method's highest free energy is on that same path, which needn't be the lowest by the other methods. These calculations missed their check against measurements. ωB97M-V's barriers are 13 kJ/mol (17%) off on average for molecules in water, and order 49 of 53 clearly different pairs rightly, but its differences are about as far off as the measured ones are large. Against films' etch rates it's 27 kJ/mol (30%) off for Si, Ge and their compounds, and 44 (54%) too low for metals' oxides. It orders only 24 of 35 clear pairs of films rightly, and wrongly makes nitride faster than silica in dilute HF, and Ge slower than Si in H₂O₂.", {"for": ["H₂O₂, as an oxidant", "HO₂⁻, as an oxidant", "peracetic acid, as an oxidant"], "about": "In our oxidations by peroxides, ωB97M-V is on average 14 kJ/mol (about 12% of the barrier) above CCSD(T) at 100 highest saddles whose O–O is over 1.7 Å, by up to 49, but on average level with it at 292 shorter ones. So a barrier with a long O–O is probably too high, and its choice between two mechanisms with unlike O–O lengths is unreliable."}, {"for": ["H₂O₂, as an oxidant", "HO₂⁻, as an oxidant", "peracetic acid, as an oxidant"], "about": "The products' complex is the lowest oxidised form that was found, which may lie further steps beyond the last saddle."}], "members": [{"member": "HF", "note": "Associative. Its record lists a doubt.", "ωB97M-V": 161.4, "PBE0-D3(BJ)": 162.0, "r²SCAN-D4": 151.2, "LC-ωPBE-D3(BJ)": 176.5, "ωB97M-V in C-PCM": 168.4}, {"member": "F⁻", "note": "Associative. Its record lists a doubt.", "ωB97M-V": 125.5, "PBE0-D3(BJ)": 130.5, "r²SCAN-D4": 113.9, "LC-ωPBE-D3(BJ)": 147.8, "ωB97M-V in C-PCM": 112.0}, {"member": "HF₂⁻", "note": "Associative.", "ωB97M-V": 143.5, "PBE0-D3(BJ)": 144.4, "r²SCAN-D4": 121.4, "LC-ωPBE-D3(BJ)": 164.0, "ωB97M-V in C-PCM": 132.5}, {"member": "H₂O₂, as an oxidant", "note": "Oxidation in several steps.", "ωB97M-V": 117.9, "PBE0-D3(BJ)": 104.5, "r²SCAN-D4": 68.7, "LC-ωPBE-D3(BJ)": 140.4, "ωB97M-V in C-PCM": 112.5}, {"member": "HO₂⁻, as an oxidant", "note": "Oxidation in several steps.", "ωB97M-V": 99.3, "PBE0-D3(BJ)": 79.3, "r²SCAN-D4": 60.2, "LC-ωPBE-D3(BJ)": 126.5, "ωB97M-V in C-PCM": 100.4}, {"member": "peracetic acid, as an oxidant", "note": "Oxidation in several steps.", "ωB97M-V": 115.6, "PBE0-D3(BJ)": 96.9, "r²SCAN-D4": 54.1, "LC-ωPBE-D3(BJ)": 137.4, "ωB97M-V in C-PCM": 126.8}], "agreement": {"margin": 4.0, "all methods": {"on_each_member's_sign": {"agree": 6, "disagree": 0}, "on_each_pair's_order": {"agree": 11, "disagree": 3, "too_close_to_tell": 1}}, "PBE0-D3(BJ) against ωB97M-V": {"on_each_member's_sign": {"agree": 6, "disagree": 0}, "on_each_pair's_order": {"agree": 14, "disagree": 0, "too_close_to_tell": 1}, "mean_difference": -7.6, "mean_absolute_difference_as_percent_of_the_mean_size": 7.7, "mean_absolute_difference_in_changes_between_members_as_percent_of_their_mean_size": 49.2}, "r²SCAN-D4 against ωB97M-V": {"on_each_member's_sign": {"agree": 6, "disagree": 0}, "on_each_pair's_order": {"agree": 13, "disagree": 1, "too_close_to_tell": 1}, "mean_difference": -32.3, "mean_absolute_difference_as_percent_of_the_mean_size": 25.4, "mean_absolute_difference_in_changes_between_members_as_percent_of_their_mean_size": 96.1}, "LC-ωPBE-D3(BJ) against ωB97M-V": {"on_each_member's_sign": {"agree": 6, "disagree": 0}, "on_each_pair's_order": {"agree": 14, "disagree": 0, "too_close_to_tell": 1}, "mean_difference": 21.6, "mean_absolute_difference_as_percent_of_the_mean_size": 17.0, "mean_absolute_difference_in_changes_between_members_as_percent_of_their_mean_size": 16.7}, "ωB97M-V in C-PCM against ωB97M-V": {"on_each_member's_sign": {"agree": 6, "disagree": 0}, "on_each_pair's_order": {"agree": 12, "disagree": 1, "too_close_to_tell": 2}, "mean_difference": -1.77, "mean_absolute_difference_as_percent_of_the_mean_size": 6.4, "mean_absolute_difference_in_changes_between_members_as_percent_of_their_mean_size": 45.8}}}, {"quantity": "the path's highest free energy above the separate reactants at 25 °C, in kJ/mol", "methods_and_checks": ["Each cluster is a free molecule, whose name gives the bond that breaks after a dash, or as atoms 1 and 2 of its SMILES, and one step's rate isn't a film's etch rate. The functionals' values are def2-TZVPD single points by PySCF 2.15.1, in SMD water unless another continuum is named, on B3LYP-D4's structures, which a learned potential proposed, and with B3LYP-D4's vibrations. Any CCSD(T) is Psi4 1.11's DLPNO, with MP2's correction to the basis limit and ωB97M-V's solvation. The separate reactants are the cluster alone, and the etchant with its waters, each at 1 mol/L but for water, which is pure. Every method's barrier is along the path whose top is the lowest found by ωB97M-V, though it may start from a minimum beside that path, and every method's highest free energy is on that same path, which needn't be the lowest by the other methods. These calculations missed their check against measurements. ωB97M-V's barriers are 13 kJ/mol (17%) off on average for molecules in water, and order 49 of 53 clearly different pairs rightly, but its differences are about as far off as the measured ones are large. Against films' etch rates it's 27 kJ/mol (30%) off for Si, Ge and their compounds, and 44 (54%) too low for metals' oxides. It orders only 24 of 35 clear pairs of films rightly, and wrongly makes nitride faster than silica in dilute HF, and Ge slower than Si in H₂O₂.", {"for": ["H₂O₂, as an oxidant", "HO₂⁻, as an oxidant", "peracetic acid, as an oxidant"], "about": "In our oxidations by peroxides, ωB97M-V is on average 14 kJ/mol (about 12% of the barrier) above CCSD(T) at 100 highest saddles whose O–O is over 1.7 Å, by up to 49, but on average level with it at 292 shorter ones. So a barrier with a long O–O is probably too high, and its choice between two mechanisms with unlike O–O lengths is unreliable."}, {"for": ["H₂O₂, as an oxidant", "HO₂⁻, as an oxidant", "peracetic acid, as an oxidant"], "about": "The products' complex is the lowest oxidised form that was found, which may lie further steps beyond the last saddle."}], "members": [{"member": "HF", "ωB97M-V": 161.4, "PBE0-D3(BJ)": 162.0, "r²SCAN-D4": 151.2, "LC-ωPBE-D3(BJ)": 176.5, "ωB97M-V in C-PCM": 168.4}, {"member": "F⁻", "ωB97M-V": 125.5, "PBE0-D3(BJ)": 130.5, "r²SCAN-D4": 113.9, "LC-ωPBE-D3(BJ)": 147.8, "ωB97M-V in C-PCM": 105.9}, {"member": "HF₂⁻", "ωB97M-V": 143.5, "PBE0-D3(BJ)": 144.4, "r²SCAN-D4": 121.4, "LC-ωPBE-D3(BJ)": 164.0, "ωB97M-V in C-PCM": 132.5}, {"member": "H₂O₂, as an oxidant", "ωB97M-V": 117.9, "PBE0-D3(BJ)": 104.5, "r²SCAN-D4": 68.7, "LC-ωPBE-D3(BJ)": 140.4, "ωB97M-V in C-PCM": 112.5}, {"member": "HO₂⁻, as an oxidant", "ωB97M-V": 73.7, "PBE0-D3(BJ)": 56.0, "r²SCAN-D4": 31.7, "LC-ωPBE-D3(BJ)": 104.1, "ωB97M-V in C-PCM": 57.4}, {"member": "peracetic acid, as an oxidant", "ωB97M-V": 115.6, "PBE0-D3(BJ)": 96.9, "r²SCAN-D4": 54.1, "LC-ωPBE-D3(BJ)": 137.4, "ωB97M-V in C-PCM": 126.8}], "agreement": {"margin": 4.0, "all methods": {"on_each_member's_sign": {"agree": 6, "disagree": 0}, "on_each_pair's_order": {"agree": 12, "disagree": 3}}, "PBE0-D3(BJ) against ωB97M-V": {"on_each_member's_sign": {"agree": 6, "disagree": 0}, "on_each_pair's_order": {"agree": 14, "disagree": 0, "too_close_to_tell": 1}, "mean_difference": -7.22, "mean_absolute_difference_as_percent_of_the_mean_size": 7.6, "mean_absolute_difference_in_changes_between_members_as_percent_of_their_mean_size": 35.5}, "r²SCAN-D4 against ωB97M-V": {"on_each_member's_sign": {"agree": 6, "disagree": 0}, "on_each_pair's_order": {"agree": 14, "disagree": 0, "too_close_to_tell": 1}, "mean_difference": -32.8, "mean_absolute_difference_as_percent_of_the_mean_size": 26.7, "mean_absolute_difference_in_changes_between_members_as_percent_of_their_mean_size": 73.5}, "LC-ωPBE-D3(BJ) against ωB97M-V": {"on_each_member's_sign": {"agree": 6, "disagree": 0}, "on_each_pair's_order": {"agree": 14, "disagree": 0, "too_close_to_tell": 1}, "mean_difference": 22.1, "mean_absolute_difference_as_percent_of_the_mean_size": 18.0, "mean_absolute_difference_in_changes_between_members_as_percent_of_their_mean_size": 15.7}, "ωB97M-V in C-PCM against ωB97M-V": {"on_each_member's_sign": {"agree": 6, "disagree": 0}, "on_each_pair's_order": {"agree": 12, "disagree": 2, "too_close_to_tell": 1}, "mean_difference": -5.68, "mean_absolute_difference_as_percent_of_the_mean_size": 9.6, "mean_absolute_difference_in_changes_between_members_as_percent_of_their_mean_size": 43.3}}}, {"quantity": "the free energy of the whole reaction with the neutral reagent, between separate molecules with no explicit water at 25 °C, in kJ/mol", "methods_and_checks": ["Each cluster is a free molecule, whose name gives the bond that breaks after a dash, or as atoms 1 and 2 of its SMILES, and one step's rate isn't a film's etch rate. The functionals' values are def2-TZVPD single points by PySCF 2.15.1, in SMD water unless another continuum is named, on B3LYP-D4's structures, which a learned potential proposed, and with B3LYP-D4's vibrations. Any CCSD(T) is Psi4 1.11's DLPNO, with MP2's correction to the basis limit and ωB97M-V's solvation. The separate reactants are the cluster alone, and the etchant with its waters, each at 1 mol/L but for water, which is pure.", "Against eight measured equilibria, ωB97M-V's net reactions are 28 kJ/mol (109%) too favourable for the four in which HF replaces a borate's OH, and 6 (47%) off on average for the rest.", {"for": ["HF"], "about": "Against the NBS tables (Wagman et al., J. Phys. Chem. Ref. Data 11, Suppl. 2, 1982), ωB97M-V in SMD hydrates a lone HF 14 kJ/mol (43%) too weakly, and a water 4 kJ/mol (16%) too strongly, which by itself makes the side with HF too high."}], "members": [{"member": "HF", "ωB97M-V": -27.1, "PBE0-D3(BJ)": -16.2, "r²SCAN-D4": -31.0, "LC-ωPBE-D3(BJ)": -25.2, "CCSD(T)": -22.1, "ωB97M-V in C-PCM": -27.5}, {"member": "H₂O₂, as an oxidant", "ωB97M-V": -366.8, "PBE0-D3(BJ)": -351.6, "r²SCAN-D4": -362.6, "LC-ωPBE-D3(BJ)": -366.9, "CCSD(T)": -376.0, "ωB97M-V in C-PCM": -367.3}, {"member": "peracetic acid, as an oxidant", "ωB97M-V": -370.1, "PBE0-D3(BJ)": -352.6, "r²SCAN-D4": -356.4, "LC-ωPBE-D3(BJ)": -371.3, "CCSD(T)": -376.6, "ωB97M-V in C-PCM": -368.7}], "agreement": {"margin": 4.0, "all methods": {"on_each_member's_sign": {"agree": 3, "disagree": 0}, "on_each_pair's_order": {"agree": 2, "disagree": 1}}, "PBE0-D3(BJ) against ωB97M-V": {"on_each_member's_sign": {"agree": 3, "disagree": 0}, "on_each_pair's_order": {"agree": 2, "disagree": 0, "too_close_to_tell": 1}, "mean_difference": 14.5, "mean_absolute_difference_as_percent_of_the_mean_size": 5.7, "mean_absolute_difference_in_changes_between_members_as_percent_of_their_mean_size": 1.9}, "r²SCAN-D4 against ωB97M-V": {"on_each_member's_sign": {"agree": 3, "disagree": 0}, "on_each_pair's_order": {"agree": 2, "disagree": 0, "too_close_to_tell": 1}, "mean_difference": 4.67, "mean_absolute_difference_as_percent_of_the_mean_size": 2.9, "mean_absolute_difference_in_changes_between_members_as_percent_of_their_mean_size": 5.1}, "LC-ωPBE-D3(BJ) against ωB97M-V": {"on_each_member's_sign": {"agree": 3, "disagree": 0}, "on_each_pair's_order": {"agree": 2, "disagree": 0, "too_close_to_tell": 1}, "mean_difference": 0.2, "mean_absolute_difference_as_percent_of_the_mean_size": 0.4, "mean_absolute_difference_in_changes_between_members_as_percent_of_their_mean_size": 0.9}, "CCSD(T) against ωB97M-V": {"on_each_member's_sign": {"agree": 3, "disagree": 0}, "on_each_pair's_order": {"agree": 2, "disagree": 0, "too_close_to_tell": 1}, "mean_difference": -3.57, "mean_absolute_difference_as_percent_of_the_mean_size": 2.7, "mean_absolute_difference_in_changes_between_members_as_percent_of_their_mean_size": 4.1}, "ωB97M-V in C-PCM against ωB97M-V": {"on_each_member's_sign": {"agree": 3, "disagree": 0}, "on_each_pair's_order": {"agree": 2, "disagree": 0, "too_close_to_tell": 1}, "mean_difference": 0.167, "mean_absolute_difference_as_percent_of_the_mean_size": 0.3, "mean_absolute_difference_in_changes_between_members_as_percent_of_their_mean_size": 0.6}}}]}